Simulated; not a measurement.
{"formula": "PtIn5", "space_group": "P2_1/m", "property": "plasma frequency and Fermi velocity", "method": {"name": "r²SCAN", "program": "The DFT code and BoltzTraP2 26.3.1", "known_error": "In our tests on 28 metals, its plasma frequencies missed the measured ones by 13% in the median and were mostly too high, most of all in the magnets Fe and FeSn, at 1.7 and 2.6 times the measured."}, "notes": ["BoltzTraP2 interpolated the bands from 4360 irreducible k-points. The sums over the Fermi surface are at 300 K, without spin–orbit coupling. The plasma frequency is Drude's, unscreened. All electrons are taken to have one mean free path λ, which isn't calculated. Correlations that make electrons heavier are left out."], "caution": "The crystal's structure or ground state is in some doubt; see the notes after the results.", "values": {"plasma_frequency_eV": 5.6, "rms_fermi_velocity_1e5_m_per_s": 8.49, "resistivity_times_mean_free_path_1e-16_ohm_m2": 14.2, "lowest_plasma_frequency_eV": 4.88, "highest_plasma_frequency_eV": 6.74, "resistivity_times_mean_free_path_along_best_axis_1e-16_ohm_m2": 10.2, "resistivity_times_mean_free_path_along_worst_axis_1e-16_ohm_m2": 17.9}, "structure": {"cell": {"a": 4.218, "b": 8.474, "c": 7.925, "beta": 94.98}, "sites": [["Pt", "2e", 0.268, 0.25, 0.5045], ["In", "2a", 0, 0, 0], ["In", "2e", 0.4023, 0.25, 0.8678], ["In", "2e", 0.7204, 0.25, 0.2587], ["In", "4f", 0.2137, 0.5541, 0.3681]], "relaxed_in": "r²SCAN", "starting_structure": "a calculated one from the Alexandria database"}, "ground_state": {"method": "r²SCAN", "program": "dft", "energy_above_hull_meV_per_atom": 55, "magnetic_order": "none"}, "notes_on_the_results": {"notes": ["The plasma frequency is 6.74 eV at 22° from the normal to the bc plane, 5.00 at 5° from [10−1] and 4.88 along b, with a root mean square of 5.60. On their own k-mesh, these sums have 0.39 states per eV and atom at the Fermi level.", "The resistivity times λ is 10.2 × 10⁻¹⁶ Ω m² at 24° from the normal to the bc plane, 17.6 at 3° from [10−1] and 17.9 along b, with a harmonic mean of 14.2.", "The remaining notes are on the crystal's structure and ground state.", "Another structure of this formula, one from Alexandria in space group I4/mcm, lies 16 meV per atom below the crystal."]}, "run_times": {"this_property": ["r²SCAN single point with band energies, 12 runs (12 atoms, 160 k-points): from 18 s (bands at 90 k-points) to 1.7 min (bands at 1,454 k-points) on 16 vCPUs (Intel Xeon), summing to 10 min.", "BoltzTraP2, band interpolation and Boltzmann transport, 4 runs (12 atoms): from 10 s (8 bands, 90 irreducible k-points) to 22 s (9 bands, 1,582 irreducible k-points) on 4 vCPUs (AMD EPYC), summing to 64 s.", "BoltzTraP2, band interpolation and Boltzmann transport (12 atoms, 10 bands, 4,360 irreducible k-points): 55 s on 32 vCPUs (AMD EPYC).", "Together these used 3.3 vCPU-hours."]}}